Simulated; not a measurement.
{"formula": "Tl3Cd2NiF9", "space_group": "P-3m1", "property": "band gap", "method": {"name": "HSE06, without phonons or spin–orbit coupling, but for the values that name the coupling", "program": "dft", "known_error": "In our tests on 44 magnetic insulators of 3d metals, HSE06 missed the measured gap, mostly an edge of absorption, by 0.7 eV on average, and was usually too wide."}, "notes": ["Whether the gap is direct is judged in the zone of the magnetic cell, which is twice as large as the crystal's primitive cell and folds its bands.", "Excitations within a partly filled d shell can absorb light far below this gap.", "That is with the moments along c, and is only an estimate, since a magnet's band edges may be other states in the two methods.", "The remaining notes are on the crystal's structure and ground state.", "r²SCAN+U can choose the wrong magnetic order, or give one to a crystal that really has none."], "caution": "The crystal's structure or ground state is in some doubt; see the notes after the results.", "values": {"band_gap_eV": 4.88, "gap_type": "direct", "least_direct_gap_eV": 4.88, "band_gap_with_spin_orbit_eV": 4.73, "sizes_of_the_largest_moments_within_atomic_spheres_μB": {"Ni": 1.76}}, "structure": {"cell": {"a": 6.066, "c": 7.445}, "sites": [["Tl", "1a", 0, 0, 0], ["Tl", "2d", "1/3", "2/3", 0.3324], ["Cd", "2d", "1/3", "2/3", 0.8195], ["Ni", "1b", 0, 0, 0.5], ["F", "3e", 0.5, 0, 0], ["F", "6i", 0.1572, 0.8428, 0.6549]], "relaxed_in": "r²SCAN+U (U = 2.4 eV on Ni)", "starting_structure": "a calculated one from the Alexandria database"}, "ground_state": {"method": "r²SCAN+U", "program": "dft", "energy_above_hull_meV_per_atom": 0, "band_gap_eV": 4.07, "band_gap_with_spin_orbit_eV": 3.92, "magnetic_order": "antiferromagnetic"}, "notes_on_the_results": {"notes": ["The gap with spin–orbit coupling is HSE06's, less the 0.15 eV that the coupling takes from the gap in r²SCAN+U on this structure.", "The remaining notes are on the crystal's structure and ground state.", "The ground state's band edges weren't searched for again with spin–orbit coupling, so its gap with that may be too wide."]}, "run_times": {"this_property": ["HSE06 single point with band energies (30 atoms, 12 k-points, bands at 5 k-points, spin-polarised): 2.3 min on 16 vCPUs (Intel Xeon)."]}}